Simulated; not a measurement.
{"formula": "Co3TeO8", "space_group": "R-3m", "property": "a calculation that gave no result", "of": {"calculation": "magnetocrystalline anisotropy", "settings": {"functional": "r2SCAN", "self-consistent": true}}, "method": {"name": "magnetocrystalline anisotropy, for the crystal as relaxed in r²SCAN+U+rVV10 (U = 2.3 eV on Co)", "program": "dft"}, "notes": ["The remaining notes are on the crystal's structure and ground state.", "r²SCAN+U+rVV10 can choose the wrong magnetic order, or give one to a crystal that really has none."], "caution": "The crystal's structure or ground state is in some doubt; see the notes after the results.", "structure": {"cell": {"a": 5.757, "c": 13.259}, "sites": [["Co", "9d", 0.5, 0, 0.5], ["Te", "3b", 0, 0, 0.5], ["O", "6c", 0, 0, 0.231], ["O", "18h", 0.1651, 0.8349, 0.0928]], "relaxed_in": "r²SCAN+U+rVV10 (U = 2.3 eV on Co)", "starting_structure": "a calculated one from the Materials Project"}, "ground_state": {"method": "r²SCAN+U+rVV10", "program": "dft", "energy_above_hull_meV_per_atom": 144, "magnetic_order": "ferromagnetic"}, "notes_on_the_results": {"notes": ["The anisotropy is not settled, since with spin–orbit coupling it is left with under 0.1 eV of gap. The finest k-mesh has 125 points, with a smearing of 0.05 eV.", "The remaining notes are on the crystal's structure and ground state.", "Another structure of this formula, one from the Materials Project in space group P6_3mc, lies 48 meV per atom below the crystal.", "The crystal comes out as a metal with its U, which suits insulators: a U favours moments, and an order of charges or orbitals that would open a gap can be missed."]}, "run_times": {"this_calculation": ["r²SCAN single point with force-theorem magnetic anisotropy, stopped by an error (12 atoms, 5×5×5 k-mesh, spin-polarised): 20 s on 16 vCPUs (AMD EPYC).", "r²SCAN single point (12 atoms, 5×5×5 k-mesh, spin-polarised): 23 s on 4 vCPUs (AMD EPYC).", "pymatgen, Ewald sums of magnetic dipoles: 1 s on 4 vCPUs (AMD EPYC).", "r²SCAN+SOC single point, 4 runs (12 atoms, 5×5×5 k-mesh): 2.0 to 10 min each on 4 vCPUs (AMD EPYC), summing to 24 min.", "r²SCAN+SOC single point (12 atoms, 432 k-points): 84 s on 16 vCPUs (AMD EPYC).", "Together these used 2.1 vCPU-hours."]}}